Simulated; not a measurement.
{"formula": "SrCa8Sb6", "space_group": "R-3", "property": "surface energy and band edges", "of": {"face": "(1 1 -2 3)", "termination": "3 Ca, with 3 Sb at 0.83 Å beneath it as cut"}, "method": {"name": "r²SCAN+rVV10 on a slab, with HSE06 for the band edges that are marked so", "program": "dft", "known_error": "In our tests on ten faces, ionisation energies were on average 0.4 eV off in HSE06 and 0.8 in r²SCAN, and up to 1.1 and 1.7 too low (MgO), and seven faces' affinities 0.3 and 0.4 eV off on average, and up to 0.9 and 1.2; the surface energy is untested."}, "notes": ["The slab is bare and stoichiometric. A learned potential (PET-OMat) chose its cut and starting positions, from which r²SCAN+rVV10 relaxed it, with its middle held. A reconstruction may have been missed.", "The values leave out spin–orbit coupling.", "The remaining notes are on the crystal's structure and ground state.", "The gap in r²SCAN+rVV10 is typically 20 to 30% too narrow, by our tests."], "structure": {"cell": {"a": 8.846, "c": 22.796}, "sites": [["Sr", "3a", 0, 0, 0], ["Ca", "6c", 0, 0, 0.3331], ["Ca", "18f", 0.0011, 0.3322, 0.1151], ["Sb", "18f", 0.0009, 0.3378, 0.924]], "relaxed_in": "r²SCAN+rVV10", "starting_structure": "a calculated one from the Alexandria database", "slab": {"atoms": 75, "thickness_A": 19.1, "surface_cell": {"a": 9.16, "b": 15.32, "gamma": 73.8}}}, "values": {"surface_energy_J_per_m2": 0.55, "ionisation_energy_eV": 3.23, "electron_affinity_eV": 1.93, "ionisation_energy_hse06_eV": 3.28, "electron_affinity_hse06_eV": 1.75, "gap_at_face_eV": 1.3, "tensile_surface_stress_averaged_over_directions_N_per_m": 0.7, "outer_atoms_move_out_from_slab_middle_A": {"Ca": -0.1}}, "ground_state": {"method": "r²SCAN+rVV10", "program": "dft", "energy_above_hull_meV_per_atom": 25, "magnetic_order": "none"}, "notes_on_the_results": {"notes": ["The cut breaks 7.4 Ca–Sb (3.06 to 3.41 Å) and 1.5 Sr–Sb (3.45 Å) bonds per nm², besides 8.2 Ca–Ca (3.77 to 3.95 Å) and 3.0 Sr–Ca (3.94 Å) contacts, for the two new faces together."]}, "run_times": {"this_property": ["The learned potential PET-OMat, first guess at the structure, which DFT may not use (15 atoms): 8 s on 4 vCPUs (AMD EPYC).", "The learned potential PET-OMat, screening and relaxations of candidate slabs, 3 runs (at most 128 atoms): from 37 s (1 face) to 5.9 min (13 faces) on 16 vCPUs, summing to 7.6 min.", "r²SCAN+rVV10 relaxation in a fixed cell, 6 runs (cell with vacuum): from 20 s (30 atoms, 4 k-points, 5 steps) to 2.9 min (105 atoms, 2 k-points, 7 steps) on 16 vCPUs (Intel Xeon), summing to 9.1 min.", "r²SCAN+rVV10 single point, 9 runs: from 14 s (15 atoms, 42 k-points) to 1.7 min (105 atoms, 3 k-points, cell with vacuum) on 16 vCPUs (Intel Xeon), summing to 6.6 min.", "r²SCAN+rVV10 single point, 3 runs: from 20 s (15 atoms, 30 k-points) to 26 s (30 atoms, 4 k-points, cell with vacuum) on 4 vCPUs (Intel Xeon), summing to 68 s.", "r²SCAN+rVV10 single point with band energies, 3 runs (cell with vacuum): from 55 s (45 atoms, 9 k-points, bands at 8 k-points) to 4.4 min (75 atoms, 6 k-points, bands at 14 k-points) on 16 vCPUs (Intel Xeon), summing to 9.0 min.", "r²SCAN+rVV10 single point with band energies, 2 runs (15 atoms, bands at 1 k-point): 12 s (16 k-points) and 14 s (3×3×3 k-mesh) on 4 vCPUs (Intel Xeon).", "HSE06 single point with band energies (15 atoms, 3×3×3 k-mesh, bands at 2 k-points): 49 s on 16 vCPUs (Intel Xeon).", "HSE06 single point, 3 runs (cell with vacuum): from 66 s (30 atoms, 4 k-points) to 4.5 min (75 atoms, 2 k-points) on 16 vCPUs (Intel Xeon), summing to 8.2 min.", "Together these used 11 vCPU-hours.", "These runs were for 3 cuts of its faces together."]}}